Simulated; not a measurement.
{"series": "A molecule breaks one of a surface atom's bonds (the etchant: X₂; the proton's relay: none; the surface: Ge(100)-(2×1), with one H on each dimer atom; the site: 1; the bond: to *Ge (a back bond); the atom's end groups: X₃; the atom's bonds to the solid: 1; the earlier steps: 2 × HX)", "what_changes": "the halogen X", "about": "These values are gathered from the members' own records, and the series may have further members that aren't given here. A pair of members is compared in the methods that have both. The methods disagree on it if two put it in opposite orders, each by more than any stated margin, and it's otherwise too close to tell if one is within that margin. Signs are counted likewise. A percentage is null where the mean size is within the margin. Agreement between methods doesn't show that they're right.", "quantities": [{"quantity": "the reaction energy, in eV", "methods_and_checks": [{"for": ["F"], "about": "Plane-wave PAW DFT on slabs in VASP 6.6.1, with no zero-point terms. A learned potential proposed the structures, r²SCAN+rVV10 converged them, and any other method is a single point on those. Where 17 saddles from the same search were set against experiments, mostly for small molecules on silicon and metals, r²SCAN+rVV10's energy from the gas was off by 0.38 eV on average (70% of their mean size), and too low in 16. Against seven measured activation energies of eliminations from silanes, halodisilanes and germanes in the gas, r²SCAN+rVV10 with zero-point terms was off by 0.18 eV on average (8%), and missed our mark on the changes between like reactions (0.28 eV off, or about 100% of their mean size). On those molecules ωB97M-V (7%) and CCSD(T) (5%) met our marks. The highest step of one atom's removal didn't predict the measured activation energies of eight whole etches of Si and SiO₂, and missed our mark. Three of those, all by halogens or their atoms, had a stage for which no path to a stable product was found, and the other five were off by 0.8 eV on average (about 80%). These checks, and any counts of repeated searches, are from calculations in our DFT code, another code. The quickest 26 of 28 steps that were searched afresh in both codes had the same sort of outcome, though in one a search found only a part of the path. Their r²SCAN+rVV10 barriers and other energies differed by a mean 0.018 eV (under 2%), and by at most 0.05 eV but for two reaction energies (0.13 and 0.28 eV), whose searches probably found different products. The other 2 weren't compared. RPBE has no dispersion term, so can put a state that dispersion binds, as it does a large adsorbed molecule, far too high. The methods' agreement is therefore also counted without it."}, {"for": ["Cl"], "about": "Plane-wave PAW DFT on slabs in VASP 6.6.1, with no zero-point terms. A learned potential proposed the structures, r²SCAN+rVV10 converged them, and any other method is a single point on those. Where 17 saddles from the same search were set against experiments, mostly for small molecules on silicon and metals, r²SCAN+rVV10's energy from the gas was off by 0.38 eV on average (70% of their mean size), and too low in 16. Against seven measured activation energies of eliminations from silanes, halodisilanes and germanes in the gas, r²SCAN+rVV10 with zero-point terms was off by 0.18 eV on average (8%), and missed our mark on the changes between like reactions (0.28 eV off, or about 100% of their mean size). On those molecules ωB97M-V (7%) and CCSD(T) (5%) met our marks. The highest step of one atom's removal didn't predict the measured activation energies of eight whole etches of Si and SiO₂, and missed our mark. Three of those, all by halogens or their atoms, had a stage for which no path to a stable product was found, and the other five were off by 0.8 eV on average (about 80%). These checks, and any counts of repeated searches, are from calculations in our DFT code, another code. The quickest 26 of 28 steps that were searched afresh in both codes had the same sort of outcome, though in one a search found only a part of the path. Their r²SCAN+rVV10 barriers and other energies differed by a mean 0.018 eV (under 2%), and by at most 0.05 eV but for two reaction energies (0.13 and 0.28 eV), whose searches probably found different products. The other 2 weren't compared. RPBE has no dispersion term, so can put a state that dispersion binds, as it does a large adsorbed molecule, far too high. The methods' agreement is therefore also counted without it. A value “on a cluster” is a hybrid's on the slab, corrected to the named method on a cluster that is cut from it, and so isn't independent of that hybrid's."}], "members": [{"member": "F", "note": "Its own record lists a doubt. Earlier steps left its group in a pit, and the value includes the relief of any strain there.", "r²SCAN+rVV10": -5.51, "HSE06-D3(BJ)": -5.42, "rev-vdW-DF2": -5.19, "RPBE": -5.67}, {"member": "Cl", "note": "Its own record lists a doubt. Earlier steps left its group in a pit, and the value includes the relief of any strain there.", "r²SCAN+rVV10": -2.25, "HSE06-D3(BJ)": -2.0, "rev-vdW-DF2": -1.94, "RPBE": -2.67, "ωB97M-V on a cluster": -2.12}], "agreement": {"margin": 0.03, "all methods but RPBE and ωB97M-V on a cluster": {"on_each_member's_sign": {"agree": 2, "disagree": 0}, "on_each_pair's_order": {"agree": 1, "disagree": 0}}, "all methods": {"on_each_member's_sign": {"agree": 2, "disagree": 0}, "on_each_pair's_order": {"agree": 1, "disagree": 0}}, "HSE06-D3(BJ) against r²SCAN+rVV10": {"on_each_member's_sign": {"agree": 2, "disagree": 0}, "on_each_pair's_order": {"agree": 1, "disagree": 0}, "mean_difference": 0.17, "mean_absolute_difference_as_percent_of_the_mean_size": 4.4, "mean_absolute_difference_in_changes_between_members_as_percent_of_their_mean_size": 4.9}, "rev-vdW-DF2 against r²SCAN+rVV10": {"on_each_member's_sign": {"agree": 2, "disagree": 0}, "on_each_pair's_order": {"agree": 1, "disagree": 0}, "mean_difference": 0.315, "mean_absolute_difference_as_percent_of_the_mean_size": 8.1, "mean_absolute_difference_in_changes_between_members_as_percent_of_their_mean_size": 0.3}, "RPBE against r²SCAN+rVV10": {"on_each_member's_sign": {"agree": 2, "disagree": 0}, "on_each_pair's_order": {"agree": 1, "disagree": 0}, "mean_difference": -0.29, "mean_absolute_difference_as_percent_of_the_mean_size": 7.5, "mean_absolute_difference_in_changes_between_members_as_percent_of_their_mean_size": 8.0}}}]}